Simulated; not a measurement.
{"material": "Al(111) on YAlO₃(010) (orthorhombic perovskite structure)", "family": "metal films on oxides and halides", "design": {"metal": "Al(111)", "substrate": "YAlO3(010)"}, "interface": "Al(111) on YAlO₃(010) (orthorhombic perovskite structure)", "metal_structure": "fcc", "model": "A clean film on a clean face, at 0 K. It is strained to a common cell with at least six of its atoms to a layer, and never to a smaller one or a multiple of that, even where the two lattices match, so it usually meets the face at many different sites. The work of adhesion is the work to part them, or twice the metal's surface energy if that is less. The contact angle follows from it by the Young–Dupré equation.", "method": "r²SCAN+rVV10 with PAW, in the DFT code. The learned potential PET-MAD searched for the face's reconstruction and the film's placing, and DFT relaxed the lowest that it found, with the ceramic's lower half held and the film's outer layers rigid. There is no dipole correction. The film was laid on two reconstructions. The first is from a search of the face's smallest cell, and the second is the lowest that fits this cell from further searches, of larger cells too. The work is counted from the more stable interface, which is the second, to the lower of the two bare slabs and of the two free films. The structures, the distances and the work before the sides relax are that interface's. The ceramic's surface energy is that of the lowest reconstruction that PET-MAD found in short searches of the face's smallest cell and of larger ones, by r²SCAN+rVV10, with its own PAW datasets and a smooth cutoff centred on 540 eV. It was relaxed on the slab's top, and the underside's share was taken off, so that the value is for a slab with it on both faces. A longer search might lower it. The metal's surface energy is for the film's own strain, by r²SCAN+rVV10, with its own PAW datasets and a smooth cutoff centred on 300 eV. The crystal was strained in the plane as the film is, and its planes' spacing was relaxed. A slab of eight such planes, with one cell in the plane and so no room to reconstruct, was relaxed along its normal, and counted from that crystal. Left free, its planes had moved sideways by under 0.5 Å. With no strain that method gives 1.06 J/m², against 1.03 at 450 eV in the DFT code. Each material's crystal and the ceramic's surface energy were calculated once beforehand, and aren't among this design's timed runs. The crystals are from the DFT code.", "check_against_measurements": {"summary": "The work of adhesion was compared with published wetting, mostly read at second hand (Harding 1970, Ogino 1973, Li 1992, Gladkikh 2015, and others). Nearly all is of liquid drops, whose works were divided by 0.78, the median ratio of the liquids' measured tensions to the calculated surface energies. On 46 pairs, changes were 0.73 J/m² off, against 0.84 for predicting none, but changes of substrate alone were no better than predicting none, and Fe, Co and Ni on silica came out about 1 J/m² too low. So the least change is supported only for a change of metal. A single contact angle, fitted to all pairs, does better, at 0.60. Pairs that reacted in the laboratory were left out, though some are allowed here, such as Ti on MgO. The angle was not scored, and the height and the barrier are unchecked. Three pairs that were found later, on Y₂O₃ and BaTiO₃, were missed by 0.4 to 0.6 J/m², and leave those figures nearly as they are. Only 16 of the listed crystals were compared, so the rest are unchecked, as are films of Sb, Bi and compounds.", "properties": {"work of adhesion": {"bar": "missed, with an error in a change of 0.73 J/m² where at most 0.45 was allowed, and 73% of signs right where 80% were needed", "least_change_taken_as_resolved": "0.8 J/m²"}}, "failed": {"a work of adhesion's change between two substrates": "an error in a change of 0.68 J/m², against a bar of 0.45 and 0.60 for predicting no change"}}, "warnings": ["This face is polar, so half of its outermost plane was moved to the slab's other side. A real one may be compensated otherwise."], "caution": "Some of these results are doubtful; see the notes after them.", "work_of_adhesion_J_per_m2": 0.61, "work_to_part_J_per_m2": 0.61, "work_to_part_before_sides_relax_J_per_m2": 1.67, "work_to_part_by_PET_MAD_J_per_m2": 0.39, "given_back_as_sides_relax_J_per_m2": {"film": 0.17, "ceramic": 0.89}, "contact_angle_degrees": 117, "metal_surface_energy_J_per_m2": 1.11, "ceramic_surface_energy_mean_of_both_faces_J_per_m2": 1.95, "first_layer_above_highest_ceramic_atom_angstrom": 1.82, "first_layer_to_nearest_ceramic_atom": {"Al–Al": {"least_angstrom": 2.57, "mean_angstrom": 3.31, "film_atoms": 15, "film_atoms_near_the_least": 8, "near_means_within_angstrom": 0.35}, "Al–O": {"least_angstrom": 1.86, "mean_angstrom": 2.77, "film_atoms": 15, "film_atoms_near_the_least": 6, "near_means_within_angstrom": 0.35}, "Al–Y": {"least_angstrom": 3.66, "mean_angstrom": 4.18, "film_atoms": 15, "film_atoms_near_the_least": 5, "near_means_within_angstrom": 0.35}}, "in_the_top_angstrom_of_a_cell_of_the_bare_face": "8 O and 4 Al, over the 4 cells that the film spans, for the reconstruction under the film", "area_angstrom2": 109.8, "film_principal_strains": [0.0551, 0.0066], "angle_as_laid_between_film_shortest_in_plane_bond_and_face_shortest_repeat_degrees": 14.4, "k_mesh": [3, 3, 1], "electron_barrier_with_HSE06_edges_eV": 2.74, "ceramic_HSE06_gap_on_its_mesh_eV": 7.37, "barrier_range_over_the_middle_atoms_eV": 0.43, "barrier_definition": "The bulk's HSE06 conduction edge, lined up on the electrostatic potential at the slab's middle atoms, less the slab's r²SCAN+rVV10 Fermi level. The range is the span of those atoms' line-ups. That span is between single sites of a thin, relaxed slab, and isn't the mean's error. In 173 test designs the innermost atoms alone moved the mean by at most about 0.25 eV.", "crystals": ["YAlO₃ is indexed in Pnma, with a = 5.310 Å, b = 7.362 Å, c = 5.168 Å, as DFT relaxed it. It started from the Materials Project's entry mp-3792, which PET-MAD relaxed first."], "structure_relaxed_by_PET_MAD": {"cell_angstrom": [[10.337, 0.0, 0.0], [0.0, 10.621, 0.0], [0.0, 0.0, 35.057]], "elements": ["Al", "Al", "Al", "Al", "O", "O", "O", "O", "O", "O", "O", "O", "Y", "Y", "Y", "Y", "Y", "Y", "Y", "Y", "O", "O", "O", "O", "O", "O", "O", "O", "O", "O", "O", "O", "O", "O", "O", "O", "Al", "Al", "Al", "Al", "Al", "Al", "Al", "Al", "O", "O", "O", "O", "O", "O", "O", "O", "Y", "Y", "Y", "Y", "Y", "Y", "Y", "Y", "O", "O", "O", "O", "O", "O", "O", "O", "O", "O", "O", "O", "O", "O", "O", "O", "Al", "Al", "Al", "Al", "Al", "Al", "Al", "Al", "O", "O", "O", "O", "O", "O", "O", "O", "Y", "Y", "Y", "Y", "Y", "Y", "Y", "Y", "O", "O", "O", "O", "O", "O", "O", "O", "O", "O", "O", "O", "O", "O", "O", "O", "Al", "Al", "Al", "Al", "Al", "Al", "Al", "Al", "O", "O", "O", "O", "O", "O", "O", "O", "Y", "Y", "Y", "Y", "Y", "Y", "Y", "Y", "O", "O", "O", "O", "O", "O", "O", "O", "O", "O", "O", "O", "O", "O", "O", "O", "Al", "Al", "Al", "Al", "Al", "Al", "Al", "Al", "Al", "Al", "Al", "Al", "Al", "Al", "Al", "Al", "Al", "Al", "Al", "Al", "Al", "Al", "Al", "Al", "Al", "Al", "Al", "Al", "Al", "Al", "Al", "Al", "Al", "Al", "Al", "Al", "Al", "Al", "Al", "Al", "Al", "Al", "Al", "Al", "Al", "Al", "Al", "Al", "Al", "Al", "Al", "Al", "Al", "Al", "Al", "Al", "Al", "Al", "Al", "Al", "Al", "Al", "Al", "Al"], "positions_angstrom": [[2.861, 2.301, 5.73], [2.861, 7.611, 5.73], [8.029, 2.301, 5.73], [8.029, 7.611, 5.73], [2.611, 0.68, 5.5], [2.611, 5.991, 5.5], [7.78, 0.68, 5.5], [7.78, 5.991, 5.5], [4.262, 3.211, 5.828], [4.262, 8.521, 5.828], [9.431, 3.211, 5.828], [9.431, 8.521, 5.828], [2.614, 5.021, 7.372], [2.614, 10.331, 7.372], [7.783, 5.021, 7.372], [7.783, 10.331, 7.372], [5.178, 2.385, 7.584], [5.178, 7.695, 7.584], [0.01, 2.385, 7.584], [0.01, 7.695, 7.584], [0.429, 0.174, 7.537], [0.429, 5.485, 7.537], [5.597, 0.174, 7.537], [5.597, 5.485, 7.537], [2.119, 2.796, 7.29], [2.119, 8.107, 7.29], [7.288, 2.796, 7.29], [7.288, 8.107, 7.29], [4.065, 3.738, 9.005], [4.065, 9.049, 9.005], [9.234, 3.738, 9.005], [9.234, 9.049, 9.005], [3.587, 1.106, 8.958], [3.587, 6.417, 8.958], [8.756, 1.106, 8.958], [8.756, 6.417, 8.958], [2.595, 2.661, 9.37], [2.595, 7.971, 9.37], [7.763, 2.661, 9.37], [7.763, 7.971, 9.37], [10.322, 10.612, 9.292], [10.322, 5.302, 9.292], [5.154, 10.612, 9.292], [5.154, 5.302, 9.292], [1.494, 4.165, 9.636], [1.494, 9.476, 9.636], [6.662, 4.165, 9.636], [6.662, 9.476, 9.636], [1.072, 1.573, 9.689], [1.072, 6.883, 9.689], [6.24, 1.573, 9.689], [6.24, 6.883, 9.689], [0.062, 2.936, 11.189], [0.062, 8.246, 11.189], [5.23, 2.936, 11.189], [5.23, 8.246, 11.189], [2.508, 0.27, 11.145], [2.508, 5.581, 11.145], [7.677, 0.27, 11.145], [7.677, 5.581, 11.145], [3.026, 2.537, 11.182], [3.026, 7.848, 11.182], [8.195, 2.537, 11.182], [8.195, 7.848, 11.182], [4.732, 5.204, 11.152], [4.732, 10.515, 11.152], [9.9, 5.204, 11.152], [9.9, 10.515, 11.152], [1.067, 1.557, 12.687], [1.067, 6.868, 12.687], [6.235, 1.557, 12.687], [6.235, 6.868, 12.687], [1.517, 4.212, 12.687], [1.517, 9.523, 12.687], [6.686, 4.212, 12.687], [6.686, 9.523, 12.687], [0.0, 0.0, 13.01], [0.0, 5.31, 13.01], [5.168, 0.0, 13.01], [5.168, 5.31, 13.01], [2.584, 2.655, 13.01], [2.584, 7.966, 13.01], [7.753, 2.655, 13.01], [7.753, 7.966, 13.01], [3.661, 1.113, 13.369], [3.655, 6.424, 13.35], [8.829, 1.109, 13.369], [8.836, 6.421, 13.37], [4.091, 3.769, 13.361], [4.089, 9.085, 13.373], [9.272, 3.769, 13.361], [9.265, 9.077, 13.373], [2.666, 5.035, 14.841], [2.632, 10.352, 14.825], [7.784, 5.059, 14.846], [7.84, 10.329, 14.851], [5.117, 2.399, 14.85], [5.087, 7.693, 14.854], [10.277, 2.38, 14.843], [10.271, 7.682, 14.863], [0.43, 0.122, 14.888], [0.451, 5.42, 14.899], [5.616, 0.116, 14.864], [5.584, 5.43, 14.876], [2.149, 2.768, 14.902], [2.142, 8.107, 14.882], [7.336, 2.804, 14.866], [7.32, 8.063, 14.884], [4.116, 3.736, 16.414], [4.123, 9.114, 16.519], [9.28, 3.727, 16.428], [9.279, 9.03, 16.433], [3.646, 1.078, 16.417], [3.649, 6.476, 16.283], [8.841, 1.094, 16.416], [8.803, 6.382, 16.406], [2.602, 2.677, 16.763], [2.543, 7.906, 16.731], [7.738, 2.661, 16.696], [7.745, 7.941, 16.727], [0.014, 10.599, 16.747], [0.006, 5.287, 16.72], [5.259, 0.059, 16.682], [5.076, 5.349, 16.742], [1.526, 4.171, 17.134], [1.491, 9.481, 17.037], [6.676, 4.28, 17.072], [6.729, 9.533, 17.031], [1.106, 1.531, 17.134], [1.032, 6.85, 17.126], [6.227, 1.629, 16.958], [6.18, 6.887, 17.09], [10.232, 2.866, 18.509], [10.258, 8.215, 18.601], [5.415, 3.039, 18.589], [5.195, 8.285, 18.456], [2.715, 0.164, 18.318], [2.112, 5.46, 18.876], [7.784, 0.25, 18.531], [7.833, 5.551, 18.559], [3.106, 2.439, 18.685], [2.976, 7.912, 18.554], [8.049, 2.493, 18.578], [8.114, 7.808, 18.61], [4.412, 5.289, 18.519], [5.026, 10.665, 18.559], [9.979, 5.152, 18.578], [9.95, 10.452, 18.625], [1.135, 3.407, 20.276], [1.318, 7.12, 20.279], [4.853, 2.017, 20.625], [4.417, 7.203, 20.581], [3.464, 4.466, 20.734], [3.464, 9.852, 20.228], [6.42, 4.713, 19.962], [6.804, 10.471, 20.462], [2.882, 2.737, 20.492], [2.847, 8.175, 20.406], [5.015, 0.201, 20.452], [4.895, 5.479, 20.306], [13.556, 4.627, 22.65], [10.861, 3.636, 22.063], [18.466, 2.847, 22.739], [15.71, 2.28, 22.479], [14.614, 7.231, 22.636], [11.345, 6.722, 22.116], [8.901, 5.676, 22.743], [16.517, 5.041, 22.842], [15.075, 10.053, 23.028], [12.322, 9.26, 22.86], [9.493, 8.674, 22.754], [17.235, 7.846, 22.903], [12.77, 1.467, 22.753], [10.08, 11.43, 22.777], [17.761, 10.562, 22.207], [15.219, 3.888, 24.971], [12.432, 3.241, 24.887], [9.732, 2.482, 24.985], [17.289, 1.723, 24.979], [15.96, 6.704, 25.061], [13.177, 6.061, 24.962], [10.474, 5.29, 24.961], [18.047, 4.542, 25.022], [16.711, 9.572, 25.061], [13.888, 8.814, 25.069], [11.139, 8.085, 24.991], [18.765, 7.396, 25.034], [14.518, 11.796, 24.996], [11.782, 10.984, 25.041], [9.06, 10.264, 25.026], [16.866, 3.39, 27.254], [14.109, 2.681, 27.254], [11.352, 1.973, 27.254], [8.596, 1.265, 27.254], [17.555, 6.222, 27.254], [14.798, 5.514, 27.254], [12.042, 4.806, 27.254], [9.285, 4.098, 27.254], [18.244, 9.054, 27.254], [15.487, 8.346, 27.254], [12.731, 7.638, 27.254], [9.974, 6.93, 27.254], [16.176, 11.178, 27.254], [13.42, 10.47, 27.254], [10.663, 9.762, 27.254], [13.65, 4.334, 29.557], [10.893, 3.626, 29.557], [18.474, 2.917, 29.557], [15.717, 2.209, 29.557], [14.339, 7.166, 29.557], [11.582, 6.458, 29.557], [8.826, 5.75, 29.557], [16.406, 5.042, 29.557], [15.028, 9.998, 29.557], [12.271, 9.29, 29.557], [9.515, 8.582, 29.557], [17.095, 7.874, 29.557], [12.96, 1.501, 29.557], [10.204, 11.414, 29.557], [17.784, 10.706, 29.557]]}, "structure_relaxed_by_DFT": {"cell_angstrom": [[10.337, 0.0, 0.0], [0.0, 10.621, 0.0], [0.0, 0.0, 35.057]], "elements": ["Al", "Al", "Al", "Al", "O", "O", "O", "O", "O", "O", "O", "O", "Y", "Y", "Y", "Y", "Y", "Y", "Y", "Y", "O", "O", "O", "O", "O", "O", "O", "O", "O", "O", "O", "O", "O", "O", "O", "O", "Al", "Al", "Al", "Al", "Al", "Al", "Al", "Al", "O", "O", "O", "O", "O", "O", "O", "O", "Y", "Y", "Y", "Y", "Y", "Y", "Y", "Y", "O", "O", "O", "O", "O", "O", "O", "O", "O", "O", "O", "O", "O", "O", "O", "O", "Al", "Al", "Al", "Al", "Al", "Al", "Al", "Al", "O", "O", "O", "O", "O", "O", "O", "O", "Y", "Y", "Y", "Y", "Y", "Y", "Y", "Y", "O", "O", "O", "O", "O", "O", "O", "O", "O", "O", "O", "O", "O", "O", "O", "O", "Al", "Al", "Al", "Al", "Al", "Al", "Al", "Al", "O", "O", "O", "O", "O", "O", "O", "O", "Y", "Y", "Y", "Y", "Y", "Y", "Y", "Y", "O", "O", "O", "O", "O", "O", "O", "O", "O", "O", "O", "O", "O", "O", "O", "O", "Al", "Al", "Al", "Al", "Al", "Al", "Al", "Al", "Al", "Al", "Al", "Al", "Al", "Al", "Al", "Al", "Al", "Al", "Al", "Al", "Al", "Al", "Al", "Al", "Al", "Al", "Al", "Al", "Al", "Al", "Al", "Al", "Al", "Al", "Al", "Al", "Al", "Al", "Al", "Al", "Al", "Al", "Al", "Al", "Al", "Al", "Al", "Al", "Al", "Al", "Al", "Al", "Al", "Al", "Al", "Al", "Al", "Al", "Al", "Al", "Al", "Al", "Al", "Al"], "positions_angstrom": [[2.861, 2.301, 5.73], [2.861, 7.611, 5.73], [8.029, 2.301, 5.73], [8.029, 7.611, 5.73], [2.611, 0.68, 5.5], [2.611, 5.991, 5.5], [7.78, 0.68, 5.5], [7.78, 5.991, 5.5], [4.262, 3.211, 5.828], [4.262, 8.521, 5.828], [9.431, 3.211, 5.828], [9.431, 8.521, 5.828], [2.614, 5.021, 7.372], [2.614, 10.331, 7.372], [7.783, 5.021, 7.372], [7.783, 10.331, 7.372], [5.178, 2.385, 7.584], [5.178, 7.695, 7.584], [0.01, 2.385, 7.584], [0.01, 7.695, 7.584], [0.429, 0.174, 7.537], [0.429, 5.485, 7.537], [5.597, 0.174, 7.537], [5.597, 5.485, 7.537], [2.119, 2.796, 7.29], [2.119, 8.107, 7.29], [7.288, 2.796, 7.29], [7.288, 8.107, 7.29], [4.065, 3.738, 9.005], [4.065, 9.049, 9.005], [9.234, 3.738, 9.005], [9.234, 9.049, 9.005], [3.587, 1.106, 8.958], [3.587, 6.417, 8.958], [8.756, 1.106, 8.958], [8.756, 6.417, 8.958], [2.595, 2.661, 9.37], [2.595, 7.971, 9.37], [7.763, 2.661, 9.37], [7.763, 7.971, 9.37], [10.322, 10.612, 9.292], [10.322, 5.302, 9.292], [5.154, 10.612, 9.292], [5.154, 5.302, 9.292], [1.494, 4.165, 9.636], [1.494, 9.476, 9.636], [6.662, 4.165, 9.636], [6.662, 9.476, 9.636], [1.072, 1.573, 9.689], [1.072, 6.883, 9.689], [6.24, 1.573, 9.689], [6.24, 6.883, 9.689], [0.062, 2.936, 11.189], [0.062, 8.246, 11.189], [5.23, 2.936, 11.189], [5.23, 8.246, 11.189], [2.508, 0.27, 11.145], [2.508, 5.581, 11.145], [7.677, 0.27, 11.145], [7.677, 5.581, 11.145], [3.026, 2.537, 11.182], [3.026, 7.848, 11.182], [8.195, 2.537, 11.182], [8.195, 7.848, 11.182], [4.732, 5.204, 11.152], [4.732, 10.515, 11.152], [9.9, 5.204, 11.152], [9.9, 10.515, 11.152], [1.067, 1.557, 12.687], [1.067, 6.868, 12.687], [6.235, 1.557, 12.687], [6.235, 6.868, 12.687], [1.517, 4.212, 12.687], [1.517, 9.523, 12.687], [6.686, 4.212, 12.687], [6.686, 9.523, 12.687], [0.0, 0.0, 13.01], [0.0, 5.31, 13.01], [5.168, 0.0, 13.01], [5.168, 5.31, 13.01], [2.584, 2.655, 13.01], [2.584, 7.966, 13.01], [7.753, 2.655, 13.01], [7.753, 7.966, 13.01], [3.656, 1.099, 13.336], [3.648, 6.413, 13.323], [8.823, 1.093, 13.339], [8.825, 6.412, 13.338], [4.099, 3.762, 13.323], [4.095, 9.07, 13.345], [9.284, 3.754, 13.324], [9.27, 9.066, 13.347], [2.66, 5.028, 14.847], [2.638, 10.349, 14.845], [7.782, 5.056, 14.843], [7.841, 10.324, 14.856], [5.119, 2.394, 14.834], [5.084, 7.702, 14.87], [10.28, 2.375, 14.846], [10.265, 7.679, 14.874], [0.443, 0.115, 14.863], [0.44, 5.417, 14.866], [5.603, 0.082, 14.836], [5.59, 5.446, 14.856], [2.147, 2.751, 14.86], [2.148, 8.104, 14.865], [7.344, 2.804, 14.819], [7.311, 8.062, 14.868], [4.099, 3.75, 16.324], [4.126, 9.121, 16.537], [9.264, 3.731, 16.378], [9.27, 9.055, 16.376], [3.641, 1.085, 16.38], [3.649, 6.48, 16.257], [8.856, 1.099, 16.369], [8.791, 6.39, 16.358], [2.599, 2.681, 16.726], [2.528, 7.901, 16.719], [7.744, 2.656, 16.646], [7.752, 7.95, 16.725], [0.031, 10.594, 16.726], [-0.013, 5.291, 16.69], [5.263, 0.083, 16.657], [5.083, 5.343, 16.724], [1.521, 4.188, 17.047], [1.536, 9.516, 17.011], [6.688, 4.291, 17.02], [6.73, 9.546, 17.014], [1.091, 1.554, 17.095], [0.985, 6.879, 17.066], [6.226, 1.66, 16.821], [6.18, 6.898, 17.109], [10.192, 2.86, 18.502], [10.309, 8.214, 18.669], [5.456, 2.974, 18.54], [5.148, 8.343, 18.482], [2.716, 0.206, 18.362], [2.13, 5.43, 18.806], [7.833, 0.213, 18.51], [7.822, 5.576, 18.539], [3.115, 2.48, 18.588], [2.917, 7.816, 18.518], [8.012, 2.467, 18.52], [8.176, 7.827, 18.569], [4.419, 5.21, 18.453], [5.077, 10.84, 18.494], [9.955, 5.139, 18.517], [9.97, 10.446, 18.568], [1.106, 3.485, 20.203], [1.361, 6.936, 20.292], [4.968, 2.014, 20.55], [4.416, 7.103, 20.49], [3.449, 4.406, 20.648], [3.771, 9.638, 20.034], [6.419, 4.656, 19.909], [6.845, 10.38, 20.404], [2.797, 2.713, 20.364], [2.836, 8.098, 20.353], [5.105, 0.219, 20.356], [4.877, 5.399, 20.203], [13.63, 4.519, 22.536], [10.864, 3.657, 22.008], [18.488, 2.858, 22.471], [15.717, 2.24, 22.373], [14.62, 7.162, 22.502], [11.462, 6.575, 22.136], [8.867, 5.711, 22.518], [16.542, 4.987, 22.646], [14.992, 10.002, 22.847], [12.23, 9.293, 22.566], [9.483, 8.61, 22.52], [17.225, 7.814, 22.677], [12.809, 1.357, 22.518], [10.095, 11.4, 22.455], [17.722, 10.537, 22.174], [15.244, 3.84, 24.761], [12.431, 3.182, 24.672], [9.753, 2.448, 24.724], [17.315, 1.675, 24.711], [15.978, 6.679, 24.839], [13.184, 6.024, 24.733], [10.485, 5.241, 24.718], [18.064, 4.506, 24.797], [16.704, 9.536, 24.817], [13.857, 8.765, 24.838], [11.151, 8.043, 24.72], [18.767, 7.382, 24.82], [14.524, 11.758, 24.794], [11.765, 10.946, 24.786], [9.052, 10.251, 24.754], [16.87, 3.374, 26.998], [14.113, 2.666, 26.998], [11.357, 1.958, 26.998], [8.6, 1.25, 26.998], [17.559, 6.206, 26.998], [14.802, 5.498, 26.998], [12.046, 4.79, 26.998], [9.289, 4.082, 26.998], [18.248, 9.038, 26.998], [15.491, 8.33, 26.998], [12.735, 7.622, 26.998], [9.978, 6.914, 26.998], [16.181, 11.163, 26.998], [13.424, 10.455, 26.998], [10.668, 9.747, 26.998], [13.654, 4.318, 29.302], [10.897, 3.61, 29.302], [18.478, 2.902, 29.302], [15.721, 2.194, 29.302], [14.343, 7.15, 29.302], [11.586, 6.442, 29.302], [8.83, 5.734, 29.302], [16.41, 5.026, 29.302], [15.032, 9.982, 29.302], [12.276, 9.274, 29.302], [9.519, 8.566, 29.302], [17.099, 7.858, 29.302], [12.965, 1.486, 29.302], [10.208, 11.399, 29.302], [17.788, 10.691, 29.302]]}, "notes_on_the_results": {"warnings": ["Relaxed from where they part, the two sides would give 0.69 J/m². The work to part is less, since a side lies lower when it's relaxed as it was first made.", "The face's reconstructions come from short searches, so the film or the bare face may prefer yet another.", "To fit the cell, the film's area is enlarged by over 5%. The metal's surface energy is that strained film's. The comparison with measurements used unstrained ones, so it doesn't test this one.", "The work to part, the contact angle and any cap on the work of adhesion are the strained film's too. A thick film or a drop would shed the strain, and its values would need a less strained cell."]}, "run_times": ["search of a film's placings with PET-MAD (220 atoms): 291 s on 16 vCPUs (AMD EPYC).", "r²SCAN+rVV10 relaxation of a slab, 6 runs (60 to 220 atoms): 44 to 4,672 s each on 16 vCPUs (AMD EPYC, Intel Xeon).", "r²SCAN+rVV10 single point of a bare slab, 2 runs (160 atoms): 108 to 131 s each on 16 vCPUs (Intel Xeon).", "r²SCAN+rVV10 single point of a bare film in the DFT code, 2 runs (60 atoms): 25 to 33 s each on 16 vCPUs (AMD EPYC, Intel Xeon).", "r²SCAN+rVV10 single point of a joined cell, 2 runs (220 atoms): 63 to 245 s each on 32 vCPUs (AMD EPYC, Intel Xeon).", "r²SCAN+rVV10 single point of a crystal (20 atoms): 12 s on 16 vCPUs (Intel Xeon).", "HSE06 single point of a crystal (20 atoms): 40 s on 16 vCPUs (Intel Xeon).", "search of a film's placings with PET-MAD (220 atoms): 291 s on 16 vCPUs (AMD EPYC).", "r²SCAN+rVV10 relaxation of a joined cell (220 atoms): 865 s on 32 vCPUs (Intel Xeon).", "r²SCAN+rVV10 relaxation of a bare slab, 2 runs (160 atoms): 120 to 1,216 s each on 16 vCPUs (AMD EPYC).", "r²SCAN+rVV10 relaxation of a bare film in the DFT code, 2 runs (60 atoms): 187 to 496 s each on 16 vCPUs (Intel Xeon).", "r²SCAN+rVV10 relaxation of a metal's crystal and slab, 4 runs (8 atoms): 8 to 30 s each on 16 vCPUs (AMD EPYC, Intel Xeon)."]}